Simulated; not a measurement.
{"series": "Asymmetric high-angle grain boundaries in RuAl (CsCl type)", "what_changes": "the misorientation and the plane, drawn at random from those that fit a small cell, and not from a real film's", "about": "These values are gathered from the members' own records, and the series may have further members that aren't given here. A pair of members is compared in the methods that have both. The methods disagree on it if two put it in opposite orders, each by more than any stated margin, and it's otherwise too close to tell if one is within that margin. Signs are counted likewise. A percentage is null where the mean size is within the margin. Agreement between methods doesn't show that they're right.", "quantities": [{"quantity": "the specific resistance at 300 K, in fΩ m²", "methods_and_checks": ["Plane-wave DFT, of one flat boundary in a small repeat, which r²SCAN relaxed from learned potentials' proposals. A resistance is from the Landauer transmission, and leaves out the perfect crystals' ballistic one. We found no usable measurement of the resistance of a boundary or fault in such a compound. On elemental metals' clean boundaries this method missed its lab check, as in earlier studies, since real polycrystals resisted up to several times as much. These energies haven't been compared with measurements."], "members": [{"member": "asymmetric 21.8° boundary (1 -5 3)/(1 -17 5) (Σ21)", "note": "Fewer than two of the independent searches ended on a form that r²SCAN puts within 0.03 J/m² of this one, so a lower one may well exist. In r²SCAN another form, within 0.04 J/m² of this one, resists 12% less.", "r²SCAN": 1.39, "PBEsol": 1.32, "LAK": 1.48}, {"member": "asymmetric 22.6° boundary (13 -11 3)/(7 13 -9) (Σ13)", "r²SCAN": 1.24, "PBEsol": 1.17, "LAK": 1.34}, {"member": "asymmetric 26.5° boundary (7 -12 4)/(-13 -6 2) (Σ19)", "note": "In r²SCAN another form, within 0.01 J/m² of this one, resists 5% less.", "r²SCAN": 1.31, "PBEsol": 1.23, "LAK": 1.4}, {"member": "asymmetric 27.8° boundary (2 -8 7)/(-10 4 1) (Σ13)", "note": "Fewer than two of the independent searches ended on a form that r²SCAN puts within 0.03 J/m² of this one, so a lower one may well exist. In r²SCAN another form, within 0.03 J/m² of this one, resists 19% less.", "r²SCAN": 1.45, "PBEsol": 1.4, "LAK": 1.53}, {"member": "asymmetric 33.6° boundary (-2 -13 5)/(-3 -3 2) (Σ33)", "note": "In r²SCAN another form, within 0.01 J/m² of this one, resists 8% more.", "r²SCAN": 1.34, "PBEsol": 1.26, "LAK": 1.43}, {"member": "asymmetric 35.4° boundary (1 -4 1)/(-11 -4 5) (Σ27)", "note": "In r²SCAN another form, within 0.02 J/m² of this one, resists 19% less.", "r²SCAN": 1.66, "PBEsol": 1.56, "LAK": 1.77}, {"member": "asymmetric 38.8° boundary (-8 -11 10)/(16 -5 -2) (Σ95)", "note": "In r²SCAN another form, within 0.01 J/m² of this one, resists 17% less.", "r²SCAN": 1.53, "PBEsol": 1.44, "LAK": 1.63}, {"member": "asymmetric 40.5° boundary (5 -14 3)/(-5 -13 6) (Σ23)", "note": "In r²SCAN another form, within 0.02 J/m² of this one, resists 5% less.", "r²SCAN": 1.39, "PBEsol": 1.32, "LAK": 1.49}, {"member": "asymmetric 41.0° boundary (1 -11 7)/(3 -3 1) (Σ57)", "note": "In r²SCAN another form, within 0.01 J/m² of this one, resists 14% more.", "r²SCAN": 1.34, "PBEsol": 1.28, "LAK": 1.41}, {"member": "asymmetric 43.1° boundary (3 -15 5)/(13 -9 3) (Σ37)", "r²SCAN": 1.61, "PBEsol": 1.53, "LAK": 1.72}, {"member": "asymmetric 43.2° boundary (5 -8 4)/(-10 -2 1) (Σ35)", "note": "In r²SCAN another form, within 0.01 J/m² of this one, resists 6% less.", "r²SCAN": 1.5, "PBEsol": 1.41, "LAK": 1.6}, {"member": "asymmetric 44.4° boundary (1 -11 5)/(-1 -1 1) (Σ21)", "note": "In r²SCAN another form, within 0.01 J/m² of this one, resists 11% less. In r²SCAN, PBEsol and LAK: a crystal's potential in the slab strays from its bulk's by over 0.15 eV somewhere, so the slab may be too short.", "r²SCAN": 1.47, "PBEsol": 1.37, "LAK": 1.59}, {"member": "asymmetric 45.0° boundary (4 -4 1)/(-1 -14 10) (Σ99)", "r²SCAN": 1.41, "PBEsol": 1.34, "LAK": 1.51}, {"member": "asymmetric 46.4° boundary (12 -11 5)/(16 -3 -5) (Σ29)", "r²SCAN": 1.26, "PBEsol": 1.19, "LAK": 1.33}, {"member": "asymmetric 48.2° boundary (5 -7 1)/(-1 -1 1) (Σ15)", "note": "In r²SCAN another form, within 0.01 J/m² of this one, resists 7% less.", "r²SCAN": 1.45, "PBEsol": 1.35, "LAK": 1.58}, {"member": "asymmetric 48.6° boundary (2 -5 0)/(-14 -1 8) (Σ87)", "note": "In r²SCAN another form, within 0.01 J/m² of this one, resists 5% less.", "r²SCAN": 1.64, "PBEsol": 1.54, "LAK": 1.76}, {"member": "asymmetric 48.9° boundary (1 -4 0)/(-10 -2 7) (Σ51)", "note": "Moments lower the cell by 0.02 eV in r²SCAN (with up to 0.5 μB). Not every method gains by them, so they may be a functional's error. The energy takes that state, unrelaxed, but the structure and the resistance are those of the higher state without spin.", "r²SCAN": 1.73, "PBEsol": 1.63, "LAK": 1.86}, {"member": "asymmetric 50.1° boundary (2 -3 0)/(-2 8 -7) (Σ39)", "r²SCAN": 1.41, "PBEsol": 1.33, "LAK": 1.52}, {"member": "asymmetric 51.7° boundary (6 -8 5)/(2 0 -1) (Σ25)", "note": "In r²SCAN another form, within 0.01 J/m² of this one, resists 15% less.", "r²SCAN": 1.43, "PBEsol": 1.36, "LAK": 1.51}, {"member": "asymmetric 52.2° boundary (3 -4 0)/(2 -11 10) (Σ75)", "r²SCAN": 1.34, "PBEsol": 1.28, "LAK": 1.41}, {"member": "asymmetric 52.2° boundary (5 -11 3)/(-5 -9 7) (Σ31)", "note": "Fewer than two of the independent searches ended on a form that r²SCAN puts within 0.03 J/m² of this one, so a lower one may well exist. Moments lower the cell by 0.02 eV in r²SCAN (with up to 0.4 μB). Not every method gains by them, so they may be a functional's error. The energy takes that state, unrelaxed, but the structure and the resistance are those of the higher state without spin.", "r²SCAN": 1.68, "PBEsol": 1.59, "LAK": 1.79}, {"member": "asymmetric 54.0° boundary (-2 -11 8)/(-4 -1 2) (Σ63)", "note": "Fewer than two of the independent searches ended on a form that r²SCAN puts within 0.03 J/m² of this one, so a lower one may well exist. In r²SCAN another form, within 0.03 J/m² of this one, resists 22% less.", "r²SCAN": 1.6, "PBEsol": 1.51, "LAK": 1.73}, {"member": "asymmetric 61.9° boundary (1 -5 5)/(-7 -1 1) (Σ17)", "note": "Fewer than two of the independent searches ended on a form that r²SCAN puts within 0.03 J/m² of this one, so a lower one may well exist. In r²SCAN and PBEsol: a crystal's potential in the slab strays from its bulk's by over 0.15 eV somewhere, so the slab may be too short.", "r²SCAN": 2.15, "PBEsol": 2.04, "LAK": 2.29}], "agreement": {"margin": 0.07, "all methods": {"on_each_member's_sign": {"agree": 23, "disagree": 0}, "on_each_pair's_order": {"agree": 177, "disagree": 0, "too_close_to_tell": 76}}, "PBEsol against r²SCAN": {"on_each_member's_sign": {"agree": 23, "disagree": 0}, "on_each_pair's_order": {"agree": 181, "disagree": 0, "too_close_to_tell": 72}, "mean_difference": -0.0817, "mean_absolute_difference_as_percent_of_the_mean_size": 5.5, "mean_absolute_difference_in_changes_between_members_as_percent_of_their_mean_size": 8.8}, "LAK against r²SCAN": {"on_each_member's_sign": {"agree": 23, "disagree": 0}, "on_each_pair's_order": {"agree": 184, "disagree": 0, "too_close_to_tell": 69}, "mean_difference": 0.102, "mean_absolute_difference_as_percent_of_the_mean_size": 6.8, "mean_absolute_difference_in_changes_between_members_as_percent_of_their_mean_size": 11.4}}}, {"quantity": "the energy, in J/m²", "methods_and_checks": ["Plane-wave DFT, of one flat boundary in a small repeat, which r²SCAN relaxed from learned potentials' proposals. A resistance is from the Landauer transmission, and leaves out the perfect crystals' ballistic one. We found no usable measurement of the resistance of a boundary or fault in such a compound. On elemental metals' clean boundaries this method missed its lab check, as in earlier studies, since real polycrystals resisted up to several times as much. These energies haven't been compared with measurements."], "members": [{"member": "asymmetric 21.8° boundary (1 -5 3)/(1 -17 5) (Σ21)", "note": "Fewer than two of the independent searches ended on a form that r²SCAN puts within 0.03 J/m² of this one, so a lower one may well exist. In r²SCAN another form, within 0.04 J/m² of this one, resists 12% less.", "r²SCAN": 1.72, "PBEsol": 1.7, "RPBE": 1.53}, {"member": "asymmetric 22.6° boundary (13 -11 3)/(7 13 -9) (Σ13)", "r²SCAN": 1.53, "PBEsol": 1.55, "RPBE": 1.37}, {"member": "asymmetric 26.5° boundary (7 -12 4)/(-13 -6 2) (Σ19)", "note": "In r²SCAN another form, within 0.01 J/m² of this one, resists 5% less.", "r²SCAN": 1.31, "PBEsol": 1.3, "RPBE": 1.16}, {"member": "asymmetric 27.8° boundary (2 -8 7)/(-10 4 1) (Σ13)", "note": "Fewer than two of the independent searches ended on a form that r²SCAN puts within 0.03 J/m² of this one, so a lower one may well exist. In r²SCAN another form, within 0.03 J/m² of this one, resists 19% less.", "r²SCAN": 1.78, "PBEsol": 1.77, "RPBE": 1.58}, {"member": "asymmetric 33.6° boundary (-2 -13 5)/(-3 -3 2) (Σ33)", "note": "In r²SCAN another form, within 0.01 J/m² of this one, resists 8% more.", "r²SCAN": 1.67, "PBEsol": 1.67, "RPBE": 1.49}, {"member": "asymmetric 35.4° boundary (1 -4 1)/(-11 -4 5) (Σ27)", "note": "In r²SCAN another form, within 0.02 J/m² of this one, resists 19% less.", "r²SCAN": 1.78, "PBEsol": 1.78, "RPBE": 1.59}, {"member": "asymmetric 38.8° boundary (-8 -11 10)/(16 -5 -2) (Σ95)", "note": "In r²SCAN another form, within 0.01 J/m² of this one, resists 17% less.", "r²SCAN": 1.79, "PBEsol": 1.79, "RPBE": 1.6}, {"member": "asymmetric 40.5° boundary (5 -14 3)/(-5 -13 6) (Σ23)", "note": "In r²SCAN another form, within 0.02 J/m² of this one, resists 5% less.", "r²SCAN": 1.68, "PBEsol": 1.68, "RPBE": 1.5}, {"member": "asymmetric 41.0° boundary (1 -11 7)/(3 -3 1) (Σ57)", "note": "In r²SCAN another form, within 0.01 J/m² of this one, resists 14% more.", "r²SCAN": 1.81, "PBEsol": 1.8, "RPBE": 1.61}, {"member": "asymmetric 43.1° boundary (3 -15 5)/(13 -9 3) (Σ37)", "r²SCAN": 1.73, "PBEsol": 1.73, "RPBE": 1.55}, {"member": "asymmetric 43.2° boundary (5 -8 4)/(-10 -2 1) (Σ35)", "note": "In r²SCAN another form, within 0.01 J/m² of this one, resists 6% less.", "r²SCAN": 1.72, "PBEsol": 1.71, "RPBE": 1.54}, {"member": "asymmetric 44.4° boundary (1 -11 5)/(-1 -1 1) (Σ21)", "note": "In r²SCAN another form, within 0.01 J/m² of this one, resists 11% less. In r²SCAN, PBEsol and LAK: a crystal's potential in the slab strays from its bulk's by over 0.15 eV somewhere, so the slab may be too short.", "r²SCAN": 1.81, "PBEsol": 1.8, "RPBE": 1.61}, {"member": "asymmetric 45.0° boundary (4 -4 1)/(-1 -14 10) (Σ99)", "r²SCAN": 1.79, "PBEsol": 1.79, "RPBE": 1.59}, {"member": "asymmetric 46.4° boundary (12 -11 5)/(16 -3 -5) (Σ29)", "r²SCAN": 1.85, "PBEsol": 1.84, "RPBE": 1.64}, {"member": "asymmetric 48.2° boundary (5 -7 1)/(-1 -1 1) (Σ15)", "note": "In r²SCAN another form, within 0.01 J/m² of this one, resists 7% less.", "r²SCAN": 1.72, "PBEsol": 1.73, "RPBE": 1.54}, {"member": "asymmetric 48.6° boundary (2 -5 0)/(-14 -1 8) (Σ87)", "note": "In r²SCAN another form, within 0.01 J/m² of this one, resists 5% less.", "r²SCAN": 1.85, "PBEsol": 1.87, "RPBE": 1.66}, {"member": "asymmetric 48.9° boundary (1 -4 0)/(-10 -2 7) (Σ51)", "note": "Moments lower the cell by 0.02 eV in r²SCAN (with up to 0.5 μB). Not every method gains by them, so they may be a functional's error. The energy takes that state, unrelaxed, but the structure and the resistance are those of the higher state without spin.", "r²SCAN": 1.8, "PBEsol": 1.81, "RPBE": 1.6}, {"member": "asymmetric 50.1° boundary (2 -3 0)/(-2 8 -7) (Σ39)", "r²SCAN": 1.76, "PBEsol": 1.75, "RPBE": 1.56}, {"member": "asymmetric 51.7° boundary (6 -8 5)/(2 0 -1) (Σ25)", "note": "In r²SCAN another form, within 0.01 J/m² of this one, resists 15% less.", "r²SCAN": 1.69, "PBEsol": 1.69, "RPBE": 1.52}, {"member": "asymmetric 52.2° boundary (3 -4 0)/(2 -11 10) (Σ75)", "r²SCAN": 1.7, "PBEsol": 1.67, "RPBE": 1.5}, {"member": "asymmetric 52.2° boundary (5 -11 3)/(-5 -9 7) (Σ31)", "note": "Fewer than two of the independent searches ended on a form that r²SCAN puts within 0.03 J/m² of this one, so a lower one may well exist. Moments lower the cell by 0.02 eV in r²SCAN (with up to 0.4 μB). Not every method gains by them, so they may be a functional's error. The energy takes that state, unrelaxed, but the structure and the resistance are those of the higher state without spin.", "r²SCAN": 1.7, "PBEsol": 1.72, "RPBE": 1.54}, {"member": "asymmetric 54.0° boundary (-2 -11 8)/(-4 -1 2) (Σ63)", "note": "Fewer than two of the independent searches ended on a form that r²SCAN puts within 0.03 J/m² of this one, so a lower one may well exist. In r²SCAN another form, within 0.03 J/m² of this one, resists 22% less.", "r²SCAN": 1.67, "PBEsol": 1.63, "RPBE": 1.48}, {"member": "asymmetric 61.9° boundary (1 -5 5)/(-7 -1 1) (Σ17)", "note": "Fewer than two of the independent searches ended on a form that r²SCAN puts within 0.03 J/m² of this one, so a lower one may well exist. In r²SCAN and PBEsol: a crystal's potential in the slab strays from its bulk's by over 0.15 eV somewhere, so the slab may be too short.", "r²SCAN": 1.63, "PBEsol": 1.63, "RPBE": 1.46}], "agreement": {"margin": 0.03, "all methods": {"on_each_member's_sign": {"agree": 23, "disagree": 0}, "on_each_pair's_order": {"agree": 180, "disagree": 0, "too_close_to_tell": 73}}, "PBEsol against r²SCAN": {"on_each_member's_sign": {"agree": 23, "disagree": 0}, "on_each_pair's_order": {"agree": 187, "disagree": 0, "too_close_to_tell": 66}, "mean_difference": -0.00348, "mean_absolute_difference_as_percent_of_the_mean_size": 0.6, "mean_absolute_difference_in_changes_between_members_as_percent_of_their_mean_size": 13.8}, "RPBE against r²SCAN": {"on_each_member's_sign": {"agree": 23, "disagree": 0}, "on_each_pair's_order": {"agree": 183, "disagree": 0, "too_close_to_tell": 70}, "mean_difference": -0.186, "mean_absolute_difference_as_percent_of_the_mean_size": 10.8, "mean_absolute_difference_in_changes_between_members_as_percent_of_their_mean_size": 15.2}}}]}